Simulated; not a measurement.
{"formula": "Pb6Sb6S17", "space_group": "P2_12_12", "property": "effective masses", "method": {"name": "r²SCAN without spin–orbit coupling or phonons, as the bare bands' conductivity masses, averaged over each edge's carriers at 300 K", "program": "The DFT code and BoltzTraP2 26.3.1", "known_error": "We have no test on bands as narrow as its holes', whose masses depend strongly on the functional, and whose real carriers often hop as small polarons, while in our tests the electrons' masses of 12 semiconductors were 8% off HSE06's."}, "notes": ["A carrier's mass is the harmonic mean over directions.", "The distance to the next band is the least at one k-point, among the states within 0.1 eV of the edge.", "A density-of-states mass gives the effective density of states at 300 K, and can lie under the conductivity mass where a band isn't parabolic.", "Spin–orbit coupling on its heavy atoms can change the masses markedly.", "Values are capped at 50 mₑ. A heavier mass is only rough, and the interpolation's noise can make it far too light."], "caution": "The crystal's structure or ground state is in some doubt; see the notes after the results.", "values": {"electron_mass_mₑ": 0.49, "electron_masses_by_direction_mₑ": {"along c": 0.27, "along a": 0.8, "along b": 0.82}, "electron_density_of_states_mass_mₑ": 0.52, "effective_density_of_conduction_states_at_300_K_per_cm3": 9.3e+18, "conduction_bottom_at": "Γ", "distance_to_the_next_conduction_band_eV": 0.0, "hole_mass_mₑ": 5.1, "hole_masses_by_direction_mₑ": {"along c": 2.9, "along a": 4.2, "along b": "over 50"}, "hole_density_of_states_mass_mₑ": 4.2, "effective_density_of_valence_states_at_300_K_per_cm3": 2.1e+20, "valence_top_at": "Γ", "distance_to_the_next_valence_band_eV": 0.0}, "structure": {"cell": {"a": 15.634, "b": 23.186, "c": 4.06}, "sites": [["Pb", "4c", 0.0763, 0.1275, -0.0108], ["Pb", "4c", 0.1939, 0.2925, -0.0041], ["Pb", "4c", 0.1969, 0.9628, 0.9911], ["Sb", "4c", 0.0435, 0.7374, 0.4382], ["Sb", "4c", 0.074, 0.4265, 0.4392], ["Sb", "4c", 0.1745, 0.5989, 0.4896], ["S", "2a", 0, 0, 0.7704], ["S", "4c", 0.0309, 0.3447, 1.0289], ["S", "4c", 0.0426, 0.93, 0.4949], ["S", "4c", 0.1015, 0.2211, 0.4962], ["S", "4c", 0.0867, 0.8064, 0.0094], ["S", "4c", 0.1264, 0.4999, 1.0274], ["S", "4c", 0.1874, 0.0523, 0.4834], ["S", "4c", 0.2168, 0.3833, 0.5068], ["S", "4c", 0.2183, 0.6625, 0.016]], "relaxed_in": "r²SCAN", "starting_structure": "a measured one from the Crystallography Open Database"}, "ground_state": {"method": "r²SCAN", "program": "dft", "energy_above_hull_meV_per_atom": 10, "magnetic_order": "none"}, "notes_on_the_results": {"notes": ["Holes, whose edge lies at Γ: 2.87 mₑ along c, 4.24 along a and 390 along b, with a harmonic mean of 5.11. Their density-of-states mass, with all bands and valleys, is 4.19 mₑ. Two bands meet at the edge, to within 5 meV.", "The remaining notes are on the crystal's structure and ground state.", "Without spin–orbit coupling, a narrow gap in r²SCAN of a compound of Sb, Te, Hg or Tl can be too wide as well as too narrow."]}, "run_times": {"this_property": ["r²SCAN single point with band energies, 7 runs (58 atoms, 8 k-points): from 28 s (bands at 1 k-point) to 24 min (bands at 320 k-points) on 16 vCPUs, summing to 50 min.", "BoltzTraP2, band interpolation and Boltzmann transport (58 atoms, 12 bands, 233 irreducible k-points): 6 s on 4 vCPUs (AMD EPYC).", "Together these used 13 vCPU-hours."]}}